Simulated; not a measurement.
{"material": "amorphous Ta₆₁Al₁₉Nb₁₂Si₈ oxide", "nominal_atomic_percent": {"Al": 5.81, "Nb": 3.67, "O": 69.42, "Si": 2.45, "Ta": 18.65}, "how_its_cells_were_made": "The learned potential PET-MAD-S 1.6 cooled 6 melts of about 99 atoms (starting temperature 4000 to 4400 K) at 89 to 97 K/ps, with its pressure corrected to DFT's, to 45% of their starting temperature, and then to 300 K in a few ps. VASP, in r²SCAN+rVV10 without spin, then relaxed each glass's atoms and volume at 0 K. Springs kept the hot anions from pairing. So fast a quench leaves more disorder than a real glass has, and the composition may really crystallise or unmix.", "cells": 6, "density": {"method": "The volume that VASP's r²SCAN+rVV10 gave after the learned potential's quench.", "known_error": "It was 4% from the measured density (root mean square) in 45 oxide glasses and dense films.", "g_per_cm3": 6.11}, "thermal_conductivity": {"method": "Calculated by the harmonic theory of Allen and Feldman, in r²SCAN+rVV10 without spin, by our plane-wave PAW DFT code. That relaxed each cell's atoms again at its volume, to 0.003 eV/Å, and found its force constants by perturbation theory, at 500 eV and Γ. They were interpolated to 4×4×4 wavevectors, with the long-ranged forces of the Born charges. A mode's diffusivity sums its couplings to the others by the heat flux, and we gave that sum's delta function a Gaussian's standard deviation of 1.2 to 1.3 meV, which is four spacings of the lower half of the modes. The modes have Bose–Einstein statistics, and the structure is frozen at every temperature. Anharmonicity, the long free paths of sound waves, any electrons' heat and a film's interfaces are left out.", "known_error": "It usually reads low, and it failed its check on films. For about 55 bulk oxide glasses at room temperature, it gave a median 0.8 of the measured value, and 0.65 to 1.1 for eight in ten. About a quarter of those were measured as diffusivities, which we multiplied by our own heat capacities. For 19 oxide and nitride films the median was 0.8 too, but that range was 0.5 to 1.6, and it predicted the changes between one laboratory's films no better than assuming none. In–Zn and In–Ga–Zn oxides read 0.45 to 0.75, and no oxide of Hf or Zr could be checked. Other temperatures are nearly unchecked, and the cold values can be much lower still, as Si₃N₄'s was at 100 K.", "numerical_tests": "In tests on three to fourteen oxide cells each, other k-points, a higher cutoff or HSE06 moved the value at 300 K by under 2%. Twice the atoms moved Al₂O₃'s by 2%, and SiO₂'s by −1 ± 8%. VASP's force constants, with our own sum, agreed within 3% in two cells.", "cautions": ["Some of these results are doubtful; see the notes after them."], "at_300_k_w_per_m_k": 0.663, "its_standard_error_over_the_cells": 0.02, "by_cell_at_300_k_w_per_m_k": {"1": 0.606, "2": 0.64, "3": 0.627, "4": 0.721, "5": 0.669, "6": 0.718}, "thermal_diffusivity_at_300_k_mm2_per_s": 0.31, "by_temperature_w_per_m_k": {"100 K": 0.338, "150 K": 0.46, "200 K": 0.548, "250 K": 0.613, "300 K": 0.663, "400 K": 0.73, "500 K": 0.771, "600 K": 0.796}, "notes_on_the_results": {"cautions": ["In cell 1, some interpolated modes away from Γ are imaginary, and are left out."]}}, "minimum_thermal_conductivity": {"method": "Cahill and Pohl's formula, for comparison, with the speeds of sound from Voigt's averages of VASP's r²SCAN+rVV10 elastic constants. For those a learned potential proposed how the ions follow a strain.", "known_error": "For about 75 oxides and nitrides, the value at 300 K was a median 1.0 times the measured one, and 0.7 to 1.6 for eight in ten. Such cells' Young's moduli average about a fifth under the measured ones, so the speeds are probably a tenth low.", "longitudinal_and_transverse_speeds_km_per_s": [4.07, 2.34], "at_300_k_w_per_m_k": 0.79, "at_high_temperature_w_per_m_k": 0.85}, "thermodynamics": {"method": "Our harmonic sums over the same r²SCAN+rVV10 modes of our DFT code, at constant volume.", "known_error": "They weren't checked against measurements. They leave out anharmonicity, expansion, the glass transition and the configurational entropy.", "heat_capacity_j_per_g_k": {"100 K": 0.145, "150 K": 0.216, "200 K": 0.273, "250 K": 0.317, "300 K": 0.351, "400 K": 0.397, "500 K": 0.426, "600 K": 0.444}, "vibrational_entropy_at_300_k_j_per_k_and_mole_of_atoms": 18.9, "zero_point_energy_mev_per_atom": 77.2}, "vibrations": {"method": "Our sums over the same harmonic r²SCAN+rVV10 modes and Allen–Feldman diffusivities of our DFT code, with the cells pooled. A participation ratio is 1 where all atoms share a mode's energy equally.", "known_error": "They weren't checked against measurements. In four cells of various glasses, VASP's wavenumbers agreed within about 5 cm⁻¹ (root mean square). So small a cell describes the lowest band poorly, and overstates a localised mode's participation ratio.", "columns": ["per cent of the modes", "their mean diffusivity in mm²/s", "per cent of the conductivity at 300 K", "their mean participation ratio at Γ", "per cent of the infrared intensity at Γ, by the Born charges of every cell"], "by_wavenumber_per_cm": {"0 to 100": [9.7, 0.515, 22.4, 0.23, 0.6], "100 to 200": [15.9, 0.35, 24.1, 0.36, 3.2], "200 to 300": [15.9, 0.315, 20.2, 0.41, 9.3], "300 to 400": [13.6, 0.273, 13.5, 0.36, 11.3], "400 to 500": [11.6, 0.178, 6.6, 0.27, 10.5], "500 to 600": [8.4, 0.159, 3.6, 0.2, 15.5], "600 to 700": [8.0, 0.229, 3.9, 0.2, 21.5], "700 to 800": [5.2, 0.285, 2.5, 0.2, 12.9], "800 to 900": [4.8, 0.313, 2.0, 0.2, 8.4], "900 to 1000": [4.5, 0.222, 1.0, 0.15, 3.9], "1000 to 1100": [2.2, 0.126, 0.2, 0.07, 2.5], "1100 to 1200": [0.3, 0.022, 0.0, 0.03, 0.5]}}, "dielectric_response": {"method": "Perturbation theory in r²SCAN+rVV10 by our DFT code, on a shifted 2×2×2 mesh, with the ions' part from the harmonic modes at Γ. One soft mode can dominate that part in a cell, so these are medians over every cell.", "known_error": "These weren't themselves checked against measurements. In 356 oxide cells both constants were a median 2% above those of a method in VASP, whose static constant erred by about 25% against measured oxides. That one was 1.6 to 1.8 times too high for five of nine films with much La or Zr, and only 0.4 to 0.6 of the four highest measured constants, those of Nb₂O₅, SrTa₂O₆, LaLuO₃ and a bismuth borate.", "electronic_dielectric_constant": 3.96, "static_dielectric_constant": 15.5, "mean_born_charges_e": {"Al": 3.22, "Nb": 6.18, "O": -2.29, "Si": 3.72, "Ta": 5.79}}, "run_times": ["r²SCAN+rVV10 relaxation, perturbation theory with a field and Allen–Feldman sums in our DFT code, 6 runs (98 to 101 atoms): 497 to 563 s each on 16 vCPUs (AMD EPYC)."]}